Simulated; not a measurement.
{"material": "amorphous Si₀.₈In₀.₂O₁.₉ on In₂AsP", "family": "amorphous insulators on silicon, germanium and other cubic channels", "design": {"channel": "In2AsP", "host": "Si", "guest": "In", "share": 0.2, "nitrogen": 0}, "what": "one periodic stack of amorphous Si₀.₈In₀.₂O₁.₉ and In₂AsP(001), with two interfaces", "formula": "In60As20O126P20Si48", "method": "A stack is periodic, with two abrupt interfaces on In₂AsP(001), and has no native oxide, interlayer, hydrogen or fixed charge. Both of the channel's faces end in In. The insulator has just enough extra anions to take the electrons of the faces' cut bonds. The channel is an unstrained, ordered cell of eight atoms, and not a random alloy. The insulator was melted and quenched between the faces by the learned potential PET-MAD, with every mass set to 25 u, under restraints that keep the channel whole, its back bonds free of anions, the anions apart and the film unpolarised. Then r²SCAN relaxed it for up to about eight steps at one k-point, with the channel's inner planes held, and lined up the two sides by the potentials at their atoms. The insulator's edges are medians over 6 cells of the glass alone, which PET-MAD quenched and r²SCAN relaxed. They are from PBE0 with 1/ε∞ of exact exchange, in one snapshot of PET-MAD's zero-point and 300 K vibrations. The channel's edges are HSE06's at r²SCAN's lattice, with the valence edge raised as spin–orbit coupling raises r²SCAN's. The code is our DFT code, but for the channel's lattice and spin–orbit shift and the glass's ε∞, which are VASP's.", "check_against_measurements": {"summary": "This method failed its check, against internal photoemission from one group on 12 channels and photoemission from seven groups on silicon. Between channels, a change in the insulator's conduction edge over the channel's valence edge was 0.68 eV off (root mean square), where 0.5 was allowed and predicting no change gives 0.70. A change of insulator was 0.69 eV off for electrons, against 0.64, and 0.87 for holes, against 0.92. Without silica, both were about twice as far off as predicting no change. Against internal photoemission, the conduction edges of insulators other than silica lay 0.5 eV too low on silicon, on average, and 0.5 eV too high on germanium. Barriers for holes were 0.7 eV too high on average, and Al₂O₃'s and HfO₂'s on silicon 0.9 to 2.3 eV too high. Nine of the alloy channels weren't compared, SiGe among them. The channel's gap, which the barrier for electrons subtracts, is unchecked, as are the density, the permittivity and the bonds.", "properties": {}}, "caveats": ["The potential feels no long-range field, and it sets where the ions near the interface end up, and so the interface's dipole. Melting eight pairs again in r²SCAN moved their mean barriers by up to 0.7 eV, and the standard errors leave that out.", "A stack has a gap if r²SCAN gives it over 0.3 eV at its one k-point. The others are averaged in, and the mean is unsound if they are the majority.", "By our own rule, a cell is partly crystallised if its cations' strongest Bragg peak is over half a perfect crystal's. Glassy ones have 0.15 to 0.4 of it, and some lie between.", "The hybrid's gaps of these glasses can miss those of real films by about 2 eV either way. Silica's is 9.9 eV against a measured 8.9 (Afanas'ev and Stesmans, 2000)."], "this_stack": {"electron_barrier_ev": 3.267, "hole_barrier_ev": 3.081, "r2scan_gap_at_one_k_point_ev": 0.05}, "mean_of_all_stacks": {"electron_barrier_ev": 2.47, "hole_barrier_ev": 3.878, "percent_with_a_gap": 60.0}, "partly_crystallised": false, "strongest_bragg_peak_of_the_cations": 0.168, "mean_atom_of_the_channel_faces": {"bonds_to_insulator_anions": 2.438, "bonds_to_insulator_cations": 0.125, "bonds_along_the_face": 0.0, "share_with_under_four_bonds": 0.0}, "largest_force_left_ev_angstrom": 0.046, "quench_ps": 13.8, "structure_from_learned_potential": {"lattice_angstrom": [[12.012, 0.0, 0.0], [0.0, 12.012, 0.0], [0.0, 0.0, 35.668]], "sites_fractional": [["In", 0.97, 0.9717, 0.4178], ["In", 0.1981, 0.2125, 0.4192], ["In", 0.9886, 0.4976, 0.4187], ["In", 0.264, 0.7584, 0.4173], ["In", 0.4931, 0.9811, 0.4089], ["In", 0.7671, 0.2868, 0.4211], ["In", 0.5094, 0.5348, 0.4287], ["In", 0.7713, 0.7727, 0.4306], ["P", 0.117, 0.3707, 0.3797], ["As", 0.3651, 0.1278, 0.3775], ["P", 0.1311, 0.8813, 0.378], ["As", 0.3738, 0.6162, 0.3765], ["P", 0.6253, 0.3954, 0.3815], ["As", 0.865, 0.1287, 0.3794], ["P", 0.6393, 0.8701, 0.3752], ["As", 0.8712, 0.6372, 0.3799], ["In", 0.9985, 0.2456, 0.3365], ["In", 0.2466, 0.0009, 0.3345], ["In", 0.0088, 0.7523, 0.3377], ["In", 0.2414, 0.4936, 0.3365], ["In", 0.5085, 0.2581, 0.3393], ["In", 0.7444, 0.0031, 0.3352], ["In", 0.5072, 0.7488, 0.3371], ["In", 0.7483, 0.5057, 0.3371], ["P", 0.125, 0.125, 0.2947], ["As", 0.375, 0.375, 0.2947], ["P", 0.125, 0.625, 0.2947], ["As", 0.375, 0.875, 0.2947], ["P", 0.625, 0.125, 0.2947], ["As", 0.875, 0.375, 0.2947], ["P", 0.625, 0.625, 0.2947], ["As", 0.875, 0.875, 0.2947], ["In", 0.004, 0.0, 0.2526], ["In", 0.246, 0.25, 0.2526], ["In", 0.004, 0.5, 0.2526], ["In", 0.246, 0.75, 0.2526], ["In", 0.504, 0.0, 0.2526], ["In", 0.746, 0.25, 0.2526], ["In", 0.504, 0.5, 0.2526], ["In", 0.746, 0.75, 0.2526], ["P", 0.125, 0.375, 0.2105], ["As", 0.375, 0.125, 0.2105], ["P", 0.125, 0.875, 0.2105], ["As", 0.375, 0.625, 0.2105], ["P", 0.625, 0.375, 0.2105], ["As", 0.875, 0.125, 0.2105], ["P", 0.625, 0.875, 0.2105], ["As", 0.875, 0.625, 0.2105], ["In", 0.004, 0.25, 0.1684], ["In", 0.246, 0.0, 0.1684], ["In", 0.004, 0.75, 0.1684], ["In", 0.246, 0.5, 0.1684], ["In", 0.504, 0.25, 0.1684], ["In", 0.746, 0.0, 0.1684], ["In", 0.504, 0.75, 0.1684], ["In", 0.746, 0.5, 0.1684], ["P", 0.125, 0.125, 0.1263], ["As", 0.375, 0.375, 0.1263], ["P", 0.125, 0.625, 0.1263], ["As", 0.375, 0.875, 0.1263], ["P", 0.625, 0.125, 0.1263], ["As", 0.875, 0.375, 0.1263], ["P", 0.625, 0.625, 0.1263], ["As", 0.875, 0.875, 0.1263], ["In", 0.005, 0.999, 0.0841], ["In", 0.2461, 0.2547, 0.0837], ["In", 0.0058, 0.5026, 0.0817], ["In", 0.2425, 0.7543, 0.0856], ["In", 0.5007, 0.0038, 0.0823], ["In", 0.7423, 0.2529, 0.0846], ["In", 0.5109, 0.4972, 0.0822], ["In", 0.7538, 0.7416, 0.0837], ["P", 0.1414, 0.3881, 0.0387], ["As", 0.3701, 0.1338, 0.0407], ["P", 0.1219, 0.8702, 0.0423], ["As", 0.3849, 0.6445, 0.0463], ["P", 0.637, 0.3775, 0.0409], ["As", 0.8823, 0.1353, 0.0444], ["P", 0.6326, 0.873, 0.0453], ["As", 0.887, 0.6308, 0.0374], ["In", 0.9977, 0.2711, 0.0019], ["In", 0.2202, 0.0133, 0.0024], ["In", 0.0413, 0.7324, 0.9906], ["In", 0.2809, 0.5169, 0.0001], ["In", 0.5039, 0.257, 0.9985], ["In", 0.7513, 0.003, 0.0066], ["In", 0.52, 0.7559, 0.0], ["In", 0.7788, 0.4942, 0.9914], ["In", 0.872, 0.8224, 0.5736], ["Si", 0.773, 0.8255, 0.769], ["O", 0.6535, 0.4243, 0.9552], ["O", 0.434, 0.8697, 0.8139], ["Si", 0.3704, 0.1502, 0.6659], ["O", 0.8842, 0.5753, 0.8873], ["O", 0.2704, 0.2171, 0.4687], ["O", 0.1532, 0.9088, 0.7134], ["Si", 0.5413, 0.014, 0.8789], ["Si", 0.9382, 0.6387, 0.7968], ["O", 0.5015, 0.1622, 0.5809], ["O", 0.3756, 0.1812, 0.7103], ["O", 0.1201, 0.2178, 0.5676], ["O", 0.4814, 0.0137, 0.528], ["O", 0.015, 0.4211, 0.5624], ["O", 0.3131, 0.1607, 0.5418], ["O", 0.2517, 0.187, 0.6491], ["O", 0.0468, 0.8647, 0.852], ["O", 0.4262, 0.9677, 0.8972], ["Si", 0.5704, 0.9737, 0.4961], ["O", 0.5564, 0.0598, 0.7132], ["O", 0.431, 0.5535, 0.8499], ["O", 0.0817, 0.2831, 0.6875], ["Si", 0.5799, 0.3047, 0.4887], ["In", 0.0082, 0.1894, 0.7301], ["In", 0.3383, 0.3533, 0.488], ["Si", 0.4446, 0.1365, 0.5408], ["O", 0.4607, 0.1284, 0.7782], ["O", 0.6515, 0.5098, 0.8518], ["Si", 0.5577, 0.1671, 0.8084], ["Si", 0.6372, 0.1504, 0.9433], ["O", 0.6951, 0.0046, 0.5118], ["O", 0.425, 0.4816, 0.5326], ["O", 0.2681, 0.0024, 0.8408], ["Si", 0.8551, 0.2296, 0.9075], ["O", 0.3378, 0.3895, 0.8884], ["O", 0.1181, 0.416, 0.8837], ["Si", 0.9124, 0.9258, 0.6416], ["Si", 0.2273, 0.6922, 0.924], ["O", 0.423, 0.0279, 0.6572], ["Si", 0.9162, 0.9015, 0.9335], ["O", 0.3949, 0.7016, 0.6496], ["Si", 0.1791, 0.2991, 0.6589], ["O", 0.0472, 0.5466, 0.4788], ["In", 0.9873, 0.9389, 0.7192], ["O", 0.5598, 0.3035, 0.8087], ["Si", 0.4078, 0.6908, 0.6947], ["Si", 0.5637, 0.4902, 0.54], ["O", 0.3609, 0.9816, 0.7329], ["O", 0.5061, 0.5146, 0.9165], ["Si", 0.1244, 0.3492, 0.576], ["O", 0.7994, 0.9097, 0.6175], ["O", 0.125, 0.5187, 0.7131], ["O", 0.725, 0.4025, 0.7686], ["O", 0.8009, 0.9447, 0.4494], ["O", 0.1127, 0.0724, 0.5144], ["O", 0.335, 0.5655, 0.5933], ["O", 0.2378, 0.3982, 0.5539], ["O", 0.9959, 0.6394, 0.7549], ["O", 0.6191, 0.0891, 0.6407], ["O", 0.8914, 0.5113, 0.8026], ["O", 0.878, 0.3976, 0.4475], ["O", 0.5266, 0.3562, 0.7388], ["O", 0.7822, 0.6834, 0.5576], ["Si", 0.2334, 0.5216, 0.6874], ["O", 0.5485, 0.0386, 0.458], ["Si", 0.8583, 0.4065, 0.7752], ["Si", 0.3943, 0.5111, 0.8906], ["O", 0.9611, 0.8046, 0.437], ["O", 0.9278, 0.4358, 0.7359], ["O", 0.5675, 0.5981, 0.9857], ["O", 0.6213, 0.3787, 0.524], ["O", 0.5718, 0.4666, 0.6554], ["O", 0.4978, 0.3861, 0.4629], ["O", 0.7651, 0.1978, 0.9398], ["O", 0.7622, 0.6098, 0.9438], ["Si", 0.5664, 0.8373, 0.8221], ["O", 0.9274, 0.4022, 0.9729], ["In", 0.1348, 0.8565, 0.5761], ["O", 0.7225, 0.7717, 0.7301], ["Si", 0.6518, 0.7649, 0.6923], ["O", 0.0391, 0.6672, 0.8256], ["O", 0.2526, 0.4826, 0.463], ["O", 0.6071, 0.6968, 0.4362], ["O", 0.4173, 0.8356, 0.4348], ["O", 0.0282, 0.8694, 0.9566], ["Si", 0.1872, 0.0924, 0.8615], ["Si", 0.5907, 0.3949, 0.7762], ["Si", 0.1843, 0.5809, 0.4829], ["O", 0.0293, 0.7529, 0.5455], ["O", 0.9843, 0.2087, 0.9241], ["O", 0.9303, 0.5977, 0.686], ["In", 0.464, 0.3933, 0.6898], ["O", 0.8123, 0.6799, 0.4824], ["O", 0.5354, 0.2379, 0.9424], ["O", 0.9411, 0.987, 0.8992], ["Si", 0.5627, 0.1951, 0.6195], ["O", 0.586, 0.4973, 0.5839], ["O", 0.1233, 0.6934, 0.8944], ["Si", 0.5529, 0.5721, 0.8305], ["Si", 0.1107, 0.1637, 0.9337], ["O", 0.7752, 0.4654, 0.6211], ["O", 0.486, 0.8273, 0.951], ["O", 0.7365, 0.7005, 0.6635], ["O", 0.6742, 0.124, 0.793], ["O", 0.4835, 0.2272, 0.5088], ["Si", 0.8735, 0.6589, 0.9229], ["O", 0.5201, 0.1145, 0.8486], ["O", 0.4309, 0.6439, 0.469], ["O", 0.6589, 0.8664, 0.7901], ["Si", 0.3847, 0.8997, 0.9345], ["Si", 0.2935, 0.6616, 0.6229], ["Si", 0.4418, 0.0872, 0.7366], ["Si", 0.2667, 0.8854, 0.7355], ["O", 0.8806, 0.8911, 0.5177], ["O", 0.9367, 0.0244, 0.6706], ["O", 0.3092, 0.5934, 0.9113], ["O", 0.6009, 0.9096, 0.8583], ["O", 0.8263, 0.1755, 0.8689], ["O", 0.0662, 0.1057, 0.4432], ["O", 0.6245, 0.5902, 0.5164], ["O", 0.2251, 0.2232, 0.8593], ["In", 0.8278, 0.1445, 0.8138], ["O", 0.9244, 0.8155, 0.672], ["O", 0.0364, 0.2699, 0.4933], ["O", 0.6789, 0.2463, 0.4678], ["O", 0.2069, 0.5959, 0.651], ["Si", 0.6463, 0.4342, 0.6198], ["O", 0.2404, 0.8757, 0.7796], ["In", 0.9847, 0.7566, 0.4907], ["Si", 0.8168, 0.9848, 0.493], ["O", 0.6047, 0.8822, 0.6733], ["O", 0.2411, 0.7772, 0.8413], ["Si", 0.1117, 0.7491, 0.8528], ["O", 0.8996, 0.094, 0.4911], ["O", 0.5719, 0.7049, 0.828], ["Si", 0.1886, 0.1114, 0.5503], ["O", 0.3353, 0.9885, 0.9635], ["O", 0.2746, 0.392, 0.6769], ["O", 0.643, 0.2981, 0.6126], ["Si", 0.218, 0.3282, 0.8892], ["Si", 0.5348, 0.4925, 0.9607], ["O", 0.8805, 0.9873, 0.8247], ["O", 0.8683, 0.7881, 0.9132], ["O", 0.6238, 0.0564, 0.9113], ["O", 0.4623, 0.242, 0.6485], ["O", 0.5389, 0.6948, 0.7028], ["O", 0.0637, 0.0802, 0.8438], ["In", 0.9496, 0.4089, 0.5024], ["O", 0.1052, 0.1319, 0.9781], ["O", 0.8587, 0.9186, 0.7542], ["O", 0.1421, 0.3632, 0.6207], ["In", 0.9902, 0.4586, 0.9176], ["O", 0.8293, 0.5035, 0.5282], ["O", 0.547, 0.5177, 0.7887], ["O", 0.9015, 0.2813, 0.7852], ["Si", 0.0285, 0.139, 0.4866], ["O", 0.3565, 0.5622, 0.7044], ["O", 0.195, 0.6526, 0.9676], ["O", 0.8211, 0.9502, 0.9598], ["O", 0.9785, 0.6209, 0.9494], ["O", 0.6272, 0.1052, 0.9867], ["In", 0.7219, 0.4848, 0.9009], ["O", 0.8487, 0.3646, 0.9016], ["O", 0.5579, 0.8376, 0.4912], ["O", 0.2847, 0.8127, 0.9227], ["Si", 0.5565, 0.0074, 0.6711], ["Si", 0.9764, 0.9791, 0.8552], ["O", 0.426, 0.4272, 0.9794], ["O", 0.1651, 0.0698, 0.9067], ["Si", 0.5026, 0.7537, 0.4602], ["Si", 0.3057, 0.5174, 0.553], ["O", 0.3298, 0.7744, 0.718], ["O", 0.1777, 0.7046, 0.4644], ["O", 0.2095, 0.0047, 0.5752], ["Si", 0.9934, 0.547, 0.7222], ["O", 0.1936, 0.2717, 0.9307], ["O", 0.003, 0.9063, 0.6078], ["Si", 0.758, 0.6199, 0.5187], ["O", 0.9155, 0.6736, 0.6174], ["O", 0.2462, 0.7614, 0.6004], ["Si", 0.2998, 0.8833, 0.8205], ["In", 0.8819, 0.5361, 0.5852], ["O", 0.2297, 0.5953, 0.5263], ["Si", 0.8728, 0.6926, 0.6603], ["O", 0.8372, 0.7291, 0.794]]}, "structure_after_r2scan": {"lattice_angstrom": [[12.012, 0.0, 0.0], [0.0, 12.012, 0.0], [0.0, 0.0, 35.668]], "sites_fractional": [["In", 0.9656, 0.9625, 0.4206], ["In", 0.1899, 0.2052, 0.4218], ["In", 0.9843, 0.4903, 0.4209], ["In", 0.26, 0.749, 0.4198], ["In", 0.4877, 0.9739, 0.4098], ["In", 0.7654, 0.2791, 0.4229], ["In", 0.5102, 0.5277, 0.4292], ["In", 0.7676, 0.7642, 0.4325], ["P", 0.1137, 0.3655, 0.3809], ["As", 0.3619, 0.1256, 0.3796], ["P", 0.1291, 0.8756, 0.3798], ["As", 0.372, 0.6115, 0.3772], ["P", 0.6246, 0.3893, 0.3821], ["As", 0.8647, 0.1228, 0.381], ["P", 0.6364, 0.8653, 0.3758], ["As", 0.8706, 0.6321, 0.3809], ["In", 0.9954, 0.2422, 0.3373], ["In", 0.2439, 0.9984, 0.336], ["In", 0.007, 0.7495, 0.3384], ["In", 0.2383, 0.4904, 0.3374], ["In", 0.5049, 0.254, 0.34], ["In", 0.7418, 0.0006, 0.3362], ["In", 0.5036, 0.7454, 0.3376], ["In", 0.7465, 0.5032, 0.3378], ["P", 0.125, 0.125, 0.2947], ["As", 0.375, 0.375, 0.2947], ["P", 0.125, 0.625, 0.2947], ["As", 0.375, 0.875, 0.2947], ["P", 0.625, 0.125, 0.2947], ["As", 0.875, 0.375, 0.2947], ["P", 0.625, 0.625, 0.2947], ["As", 0.875, 0.875, 0.2947], ["In", 0.004, 0.0, 0.2526], ["In", 0.246, 0.25, 0.2526], ["In", 0.004, 0.5, 0.2526], ["In", 0.246, 0.75, 0.2526], ["In", 0.504, 0.0, 0.2526], ["In", 0.746, 0.25, 0.2526], ["In", 0.504, 0.5, 0.2526], ["In", 0.746, 0.75, 0.2526], ["P", 0.125, 0.375, 0.2105], ["As", 0.375, 0.125, 0.2105], ["P", 0.125, 0.875, 0.2105], ["As", 0.375, 0.625, 0.2105], ["P", 0.625, 0.375, 0.2105], ["As", 0.875, 0.125, 0.2105], ["P", 0.625, 0.875, 0.2105], ["As", 0.875, 0.625, 0.2105], ["In", 0.004, 0.25, 0.1684], ["In", 0.246, 0.0, 0.1684], ["In", 0.004, 0.75, 0.1684], ["In", 0.246, 0.5, 0.1684], ["In", 0.504, 0.25, 0.1684], ["In", 0.746, 0.0, 0.1684], ["In", 0.504, 0.75, 0.1684], ["In", 0.746, 0.5, 0.1684], ["P", 0.125, 0.125, 0.1263], ["As", 0.375, 0.375, 0.1263], ["P", 0.125, 0.625, 0.1263], ["As", 0.375, 0.875, 0.1263], ["P", 0.625, 0.125, 0.1263], ["As", 0.875, 0.375, 0.1263], ["P", 0.625, 0.625, 0.1263], ["As", 0.875, 0.875, 0.1263], ["In", 0.0048, 0.9983, 0.0844], ["In", 0.2472, 0.2524, 0.0835], ["In", 0.005, 0.5026, 0.0818], ["In", 0.2425, 0.7533, 0.0854], ["In", 0.4992, 0.0034, 0.0821], ["In", 0.7431, 0.2516, 0.0849], ["In", 0.5083, 0.4996, 0.0819], ["In", 0.7525, 0.7421, 0.0836], ["P", 0.1392, 0.3854, 0.0391], ["As", 0.3668, 0.1284, 0.0396], ["P", 0.1152, 0.8642, 0.0428], ["As", 0.3833, 0.6446, 0.0445], ["P", 0.6332, 0.3739, 0.0415], ["As", 0.8803, 0.132, 0.0443], ["P", 0.6276, 0.8699, 0.0449], ["As", 0.8816, 0.6266, 0.0376], ["In", 0.9975, 0.266, 0.0025], ["In", 0.2155, 0.0046, 0.0025], ["In", 0.0345, 0.7251, 0.9902], ["In", 0.2763, 0.5132, 0.9998], ["In", 0.5026, 0.2519, 0.998], ["In", 0.7483, 0.0015, 0.0071], ["In", 0.5208, 0.7528, 0.9972], ["In", 0.7727, 0.4854, 0.9916], ["In", 0.8556, 0.8103, 0.575], ["Si", 0.7555, 0.8107, 0.7696], ["O", 0.6455, 0.4151, 0.9558], ["O", 0.4176, 0.8556, 0.8136], ["Si", 0.3546, 0.1394, 0.6657], ["O", 0.8749, 0.5638, 0.8878], ["O", 0.2608, 0.2151, 0.4715], ["O", 0.1311, 0.8942, 0.714], ["Si", 0.5272, 0.0037, 0.8796], ["Si", 0.9239, 0.6263, 0.7969], ["O", 0.4997, 0.1485, 0.5797], ["O", 0.3703, 0.1798, 0.7095], ["O", 0.1123, 0.2121, 0.5704], ["O", 0.47, 0.001, 0.5276], ["O", 0.0022, 0.4112, 0.5662], ["O", 0.3059, 0.1512, 0.5442], ["O", 0.2313, 0.1732, 0.6526], ["O", 0.034, 0.8535, 0.8558], ["O", 0.4123, 0.965, 0.9001], ["Si", 0.5638, 0.9648, 0.4968], ["O", 0.5377, 0.0431, 0.7151], ["O", 0.418, 0.537, 0.8509], ["O", 0.0761, 0.2682, 0.6981], ["Si", 0.5756, 0.2906, 0.4896], ["In", 0.9878, 0.1745, 0.7365], ["In", 0.3386, 0.351, 0.4864], ["Si", 0.4366, 0.1249, 0.5406], ["O", 0.4451, 0.1194, 0.779], ["O", 0.6392, 0.4971, 0.8526], ["Si", 0.5434, 0.1565, 0.8089], ["Si", 0.629, 0.1383, 0.9427], ["O", 0.6868, 0.9982, 0.5131], ["O", 0.4135, 0.4607, 0.534], ["O", 0.256, 0.9875, 0.8426], ["Si", 0.8474, 0.2194, 0.9075], ["O", 0.3305, 0.3733, 0.8906], ["O", 0.1103, 0.4027, 0.8844], ["Si", 0.8904, 0.9185, 0.6423], ["Si", 0.2183, 0.6798, 0.9236], ["O", 0.4054, 0.0159, 0.6586], ["Si", 0.9058, 0.89, 0.9345], ["O", 0.3762, 0.7014, 0.6516], ["Si", 0.1599, 0.2839, 0.665], ["O", 0.0413, 0.5363, 0.4806], ["In", 0.9665, 0.9344, 0.7201], ["O", 0.5458, 0.2926, 0.8098], ["Si", 0.389, 0.6848, 0.6963], ["Si", 0.554, 0.4731, 0.5413], ["O", 0.331, 0.9857, 0.733], ["O", 0.4958, 0.5069, 0.9177], ["Si", 0.1095, 0.3409, 0.5826], ["O", 0.7789, 0.9, 0.6176], ["O", 0.1055, 0.512, 0.7097], ["O", 0.7135, 0.3886, 0.7707], ["O", 0.7936, 0.9364, 0.4507], ["O", 0.1056, 0.0648, 0.5175], ["O", 0.3413, 0.572, 0.5919], ["O", 0.2269, 0.3951, 0.5667], ["O", 0.9834, 0.6273, 0.7555], ["O", 0.6021, 0.0783, 0.643], ["O", 0.8813, 0.4975, 0.8032], ["O", 0.8727, 0.3915, 0.4495], ["O", 0.5188, 0.3442, 0.7391], ["O", 0.7664, 0.6717, 0.5582], ["Si", 0.2179, 0.5121, 0.686], ["O", 0.5438, 0.0304, 0.4588], ["Si", 0.8468, 0.3955, 0.7749], ["Si", 0.3841, 0.4964, 0.8919], ["O", 0.9563, 0.7962, 0.4401], ["O", 0.9117, 0.4271, 0.7354], ["O", 0.5629, 0.5894, 0.9872], ["O", 0.6123, 0.3609, 0.5263], ["O", 0.5513, 0.4521, 0.6568], ["O", 0.4989, 0.3767, 0.4633], ["O", 0.7586, 0.1807, 0.9394], ["O", 0.7544, 0.601, 0.9446], ["Si", 0.5489, 0.8232, 0.8229], ["O", 0.9243, 0.3965, 0.9747], ["In", 0.1182, 0.8545, 0.5786], ["O", 0.7048, 0.7584, 0.7308], ["Si", 0.6326, 0.7522, 0.6933], ["O", 0.0221, 0.6579, 0.8264], ["O", 0.2466, 0.4759, 0.4614], ["O", 0.6033, 0.6898, 0.4364], ["O", 0.4131, 0.8283, 0.4359], ["O", 0.0203, 0.8633, 0.9571], ["Si", 0.1763, 0.0778, 0.8632], ["Si", 0.5788, 0.3829, 0.7771], ["Si", 0.1783, 0.57, 0.4836], ["O", 0.0173, 0.7439, 0.5483], ["O", 0.9756, 0.1983, 0.9252], ["O", 0.9082, 0.5911, 0.6871], ["In", 0.4459, 0.374, 0.691], ["O", 0.8045, 0.6646, 0.4835], ["O", 0.529, 0.2277, 0.9417], ["O", 0.9263, 0.9802, 0.9013], ["Si", 0.5499, 0.1828, 0.6197], ["O", 0.5741, 0.4833, 0.5851], ["O", 0.1132, 0.6793, 0.8946], ["Si", 0.5397, 0.5587, 0.8314], ["Si", 0.101, 0.152, 0.9347], ["O", 0.759, 0.4573, 0.6244], ["O", 0.4864, 0.8053, 0.9456], ["O", 0.7157, 0.6892, 0.6639], ["O", 0.6601, 0.1131, 0.7937], ["O", 0.4763, 0.2129, 0.5078], ["Si", 0.8656, 0.6482, 0.9232], ["O", 0.5068, 0.1034, 0.8493], ["O", 0.4277, 0.6354, 0.4695], ["O", 0.6424, 0.8512, 0.7914], ["Si", 0.3802, 0.8805, 0.9343], ["Si", 0.2838, 0.6563, 0.6225], ["Si", 0.4244, 0.0803, 0.7372], ["Si", 0.2462, 0.8805, 0.7358], ["O", 0.8672, 0.8785, 0.519], ["O", 0.913, 0.0172, 0.6714], ["O", 0.296, 0.5747, 0.9135], ["O", 0.5807, 0.8957, 0.8594], ["O", 0.8235, 0.1735, 0.8674], ["O", 0.0622, 0.0949, 0.4459], ["O", 0.614, 0.5718, 0.5167], ["O", 0.2149, 0.2084, 0.8609], ["In", 0.8152, 0.129, 0.8132], ["O", 0.9014, 0.8082, 0.6727], ["O", 0.0273, 0.2606, 0.4946], ["O", 0.6771, 0.2348, 0.4691], ["O", 0.199, 0.5774, 0.6472], ["Si", 0.6309, 0.4223, 0.6221], ["O", 0.2221, 0.8707, 0.7801], ["In", 0.9744, 0.7438, 0.4936], ["Si", 0.8084, 0.9753, 0.4945], ["O", 0.5861, 0.8697, 0.6745], ["O", 0.2255, 0.7633, 0.8404], ["Si", 0.0973, 0.7372, 0.8533], ["O", 0.8943, 0.0819, 0.4931], ["O", 0.5549, 0.6917, 0.8303], ["Si", 0.1804, 0.1058, 0.5535], ["O", 0.3385, 0.9481, 0.9705], ["O", 0.2588, 0.3803, 0.6786], ["O", 0.6313, 0.2862, 0.6154], ["Si", 0.2095, 0.3144, 0.8903], ["Si", 0.5286, 0.4852, 0.9614], ["O", 0.8664, 0.9738, 0.8272], ["O", 0.8625, 0.7771, 0.9132], ["O", 0.6143, 0.0434, 0.9113], ["O", 0.4418, 0.2289, 0.6454], ["O", 0.5202, 0.683, 0.7045], ["O", 0.0518, 0.0677, 0.846], ["In", 0.9432, 0.3999, 0.5052], ["O", 0.0982, 0.1215, 0.9793], ["O", 0.8409, 0.9051, 0.7561], ["O", 0.1072, 0.3435, 0.6281], ["In", 0.9829, 0.4485, 0.9182], ["O", 0.8185, 0.4904, 0.5302], ["O", 0.535, 0.5056, 0.7895], ["O", 0.8919, 0.2684, 0.7837], ["Si", 0.0221, 0.1294, 0.489], ["O", 0.3347, 0.5579, 0.7051], ["O", 0.1874, 0.6485, 0.9681], ["O", 0.8084, 0.9259, 0.9623], ["O", 0.9702, 0.611, 0.95], ["O", 0.6197, 0.0971, 0.9868], ["In", 0.7131, 0.4752, 0.9011], ["O", 0.8388, 0.355, 0.905], ["O", 0.5554, 0.8285, 0.4916], ["O", 0.28, 0.7976, 0.9202], ["Si", 0.5386, 0.9947, 0.6724], ["Si", 0.9631, 0.9678, 0.8574], ["O", 0.4213, 0.4198, 0.981], ["O", 0.1563, 0.056, 0.9087], ["Si", 0.4986, 0.7458, 0.4607], ["Si", 0.2982, 0.5057, 0.5563], ["O", 0.3176, 0.7729, 0.7201], ["O", 0.173, 0.6955, 0.4666], ["O", 0.197, 0.0008, 0.5796], ["Si", 0.9764, 0.5389, 0.7216], ["O", 0.1844, 0.2595, 0.932], ["O", 0.9834, 0.8998, 0.6092], ["Si", 0.7469, 0.6054, 0.5197], ["O", 0.8963, 0.6651, 0.6183], ["O", 0.2262, 0.7525, 0.6011], ["Si", 0.284, 0.8707, 0.8203], ["In", 0.8666, 0.5232, 0.5877], ["O", 0.2219, 0.5745, 0.5271], ["Si", 0.8519, 0.6851, 0.661], ["O", 0.8199, 0.713, 0.7942]]}, "definitions": "The barrier for holes is the channel's valence edge less the insulator's, and that for electrons is the insulator's conduction edge less the channel's. By our own rule, the glass's valence edge passes over one filled level for every 20 anions, which in oxides usually puts it 0.2 to 0.7 eV under the highest, and with nitrogen can put it further. Its conduction edge passes over up to as many empty levels that are spread over fewer than ten atoms.", "run_times": ["r²SCAN and HSE06 on the channel's crystal in our DFT code (8 atoms): 118 s on 16 vCPUs (AMD EPYC).", "melt, quench and vibrations of the glass with PET-MAD, 6 runs (116 atoms): 4,463 to 4,695 s each on 4 vCPUs (AMD EPYC).", "r²SCAN relaxation of the glass in our DFT code, 6 runs (116 atoms): 132 to 743 s each on 16 vCPUs (AMD EPYC, Intel Xeon).", "levels of the glass in our DFT code, once with HSE06 and twice with dielectric-dependent PBE0, 6 runs (116 atoms): 223 to 407 s each on 16 vCPUs (AMD EPYC).", "melt and quench of the insulator on the channel with PET-MAD, 10 runs (274 atoms): 714 to 2,094 s each on 16 vCPUs (AMD EPYC, Intel Xeon).", "r²SCAN relaxation of the stack in our DFT code, 10 runs (274 atoms): 287 to 1,217 s each on 16 vCPUs (AMD EPYC, Intel Xeon)."]}